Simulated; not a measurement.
{"material": "amorphous In₈Se₇₂Te₂₀", "nominal_atomic_percent": {"In": 8.0, "Se": 72.0, "Te": 20.0}, "how_its_cells_were_made": "A learned potential (a NEP) cooled 6 melts of about 100 atoms (starting temperature 1200 K) at 0.7 K/ps, under 0.3 GPa, and another, PET-MAD, annealed them. VASP, in r²SCAN+rVV10 without spin, then relaxed each glass's atoms and volume at 0 K. The melts were cooled under a load, which was chosen to bring six trial glasses near their measured densities. So fast a quench leaves more disorder than a real glass has, and the composition may really crystallise or unmix.", "cells": 6, "density": {"method": "The volume that VASP's r²SCAN+rVV10 gave after the learned potential's quench.", "known_error": "It was about 4% under the measured density in 32 chalcogenide glasses and films.", "g_per_cm3": 4.85}, "thermal_conductivity": {"method": "Calculated by the harmonic theory of Allen and Feldman, in r²SCAN+rVV10 without spin, by our plane-wave PAW DFT code. That relaxed each cell's atoms again at its volume, to 0.003 eV/Å, and found its force constants by perturbation theory, at 300 eV and Γ. They were interpolated to 4×4×4 wavevectors, with the long-ranged forces of the Born charges. Those forces are left out in cell 4, where the filled and empty levels at that k-point, which may be a defect's, lie within 0.5 eV, and the levels there are smeared by 0.05 eV. A mode's diffusivity sums its couplings to the others by the heat flux, and we gave that sum's delta function a Gaussian's standard deviation of 0.32 to 0.33 meV, which is four spacings of the lower half of the modes. The modes have Bose–Einstein statistics, and the structure is frozen at every temperature. Anharmonicity, the long free paths of sound waves, any electrons' heat and a film's interfaces are left out.", "known_error": "It usually reads low, and it failed its check on changes. For about 35 chalcogenide glasses and films at room temperature, it gave a median of about 0.75 of the measured value, and 0.6 to 1.15 for eight in ten. Most bulk selenides read about 0.7, as did Ge₂Sb₂Te₅, the best-measured film, while one laboratory's films and two Te-rich glasses mostly read high. It followed the changes among bulk Ge–Ga–Se glasses, but among like tellurides it did worse than assuming none. Other temperatures are unchecked, and many such glasses soften or crystallise below 600 K.", "numerical_tests": "In tests on about ten chalcogenide cells, another k-point moved the value at 300 K by up to 4%, and the recommended 500 eV by about 1% at most. Leaving out the Born charges' forces lowered it by 2 to 6%. VASP's force constants, with our own sum, gave 7% more in one cell. Twice the atoms moved GeSe₂'s by −1 ± 3%.", "cautions": ["Some of these results are doubtful; see the notes after them."], "at_300_k_w_per_m_k": 0.139, "its_standard_error_over_the_cells": 0.002, "by_cell_at_300_k_w_per_m_k": {"1": 0.145, "2": 0.137, "3": 0.134, "4": 0.136, "5": 0.138, "6": 0.143}, "thermal_diffusivity_at_300_k_mm2_per_s": 0.109, "by_temperature_w_per_m_k": {"100 K": 0.13, "150 K": 0.135, "200 K": 0.137, "250 K": 0.138, "300 K": 0.139, "400 K": 0.14, "500 K": 0.14, "600 K": 0.14}, "notes_on_the_results": {"cautions": ["In cells 1 and 3, some interpolated modes away from Γ are imaginary, and are left out."]}}, "minimum_thermal_conductivity": {"method": "Cahill and Pohl's formula, for comparison, with the speeds of sound from Voigt's averages of VASP's r²SCAN+rVV10 elastic constants. For those a learned potential proposed how the ions follow a strain.", "known_error": "It reads high. For about 35 chalcogenides, the value at 300 K was a median 1.3 times the measured one, and 1.1 to 2.1 for eight in ten. Such cells' Young's moduli average about 14% under the measured ones, so the speeds are probably a little low.", "longitudinal_and_transverse_speeds_km_per_s": [2.12, 1.12], "at_300_k_w_per_m_k": 0.24, "at_high_temperature_w_per_m_k": 0.24}, "thermodynamics": {"method": "Our harmonic sums over the same r²SCAN+rVV10 modes of our DFT code, at constant volume.", "known_error": "They weren't checked against measurements. They leave out anharmonicity, expansion, the glass transition and the configurational entropy.", "heat_capacity_j_per_g_k": {"100 K": 0.208, "150 K": 0.238, "200 K": 0.251, "250 K": 0.258, "300 K": 0.262, "400 K": 0.267, "500 K": 0.269, "600 K": 0.27}, "vibrational_entropy_at_300_k_j_per_k_and_mole_of_atoms": 45.8, "zero_point_energy_mev_per_atom": 22.0}, "vibrations": {"method": "Our sums over the same harmonic r²SCAN+rVV10 modes and Allen–Feldman diffusivities of our DFT code, with the cells pooled. A participation ratio is 1 where all atoms share a mode's energy equally.", "known_error": "They weren't checked against measurements. In four cells of various glasses, VASP's wavenumbers agreed within about 5 cm⁻¹ (root mean square). So small a cell describes the lowest band poorly, and overstates a localised mode's participation ratio.", "columns": ["per cent of the modes", "their mean diffusivity in mm²/s", "per cent of the conductivity at 300 K", "their mean participation ratio at Γ", "per cent of the infrared intensity at Γ, by the Born charges of cells 1, 2, 3, 5 and 6"], "by_wavenumber_per_cm": {"0 to 20": [3.7, 0.385, 13.5, 0.38, 0.7], "20 to 40": [11.2, 0.25, 26.7, 0.48, 3.1], "40 to 60": [13.5, 0.182, 23.2, 0.48, 6.2], "60 to 80": [12.4, 0.132, 15.4, 0.46, 7.5], "80 to 100": [10.6, 0.097, 9.7, 0.38, 8.3], "100 to 120": [8.3, 0.061, 4.7, 0.27, 8.6], "120 to 140": [4.3, 0.032, 1.3, 0.14, 7.5], "140 to 160": [4.2, 0.028, 1.1, 0.12, 11.7], "160 to 180": [5.3, 0.025, 1.2, 0.12, 12.1], "180 to 200": [5.7, 0.024, 1.2, 0.12, 11.7], "200 to 220": [6.9, 0.02, 1.2, 0.12, 10.4], "220 to 240": [5.5, 0.011, 0.5, 0.08, 6.5], "240 to 260": [5.2, 0.007, 0.3, 0.07, 4.0], "260 to 280": [2.9, 0.003, 0.1, 0.04, 1.6], "280 to 300": [0.3, 0.001, 0.0, 0.02, 0.1]}}, "dielectric_response": {"method": "Perturbation theory in r²SCAN+rVV10 by our DFT code, on one shifted k-point, with the ions' part from the harmonic modes at Γ. One soft mode can dominate that part in a cell, so these are medians over cells 1, 2, 3, 5 and 6.", "known_error": "These weren't checked against measurements, and defect levels in a quenched cell's gap can inflate them. In 99 chalcogenide cells the electronic constant was a median 6% above that of a method in VASP, and the static one 9%. In cells 2, 3, 5 and 6, the program warned that the k-points may be too few for this response.", "electronic_dielectric_constant": 10.2, "static_dielectric_constant": 18.4, "mean_born_charges_e": {"In": 3.04, "Se": -0.71, "Te": 1.35}}, "run_times": ["r²SCAN+rVV10 relaxation, perturbation theory with a field and Allen–Feldman sums in our DFT code, 5 runs (100 atoms): 1,173 to 1,423 s each on 16 vCPUs (AMD EPYC).", "r²SCAN+rVV10 relaxation, perturbation theory and Allen–Feldman sums in our DFT code (100 atoms): 1,043 s on 16 vCPUs (AMD EPYC)."]}